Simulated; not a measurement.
{"formula": "Ti6CP2", "space_group": "P-62m", "property": "orbital make-up of the electronic states", "method": {"name": "r²SCAN, with Löwdin's projections of the states", "program": "our DFT code", "known_error": "In our tests on 61 crystals, our DFT code and VASP agreed within 0.05 eV on a centre and 1 point on a share nine times in ten, but another choice of orbitals often changes a share by 10 to 60% of itself, and typically moves a centre by 0.1 eV, or by 0.3 for an early metal's d and 0.7 for a metal's p."}, "notes": ["Our DFT code projects the states on free atoms' orbitals, made orthogonal by Löwdin's method, and our own script averages over energy, so counts and shares are approximate.", "A shell's centre is the mean energy of the middle 80% of its filled states, over all its element's atoms, and its marks are the means around their 10% and 90% points. Its count includes its share of the bonds, so a formally empty shell has one too.", "Energies are from the Fermi level, and states are counted down to −17 eV. A shell may have gaps between its marks, so its centre is a mean and needn't be a level. Weight in a distant band can pull a mark far out, and the centre too.", "Densities of states are of both spins, and are converged to about 5%, except beside narrow peaks and in dips. Those at the Fermi level are averaged over about 0.1 eV, so beside a steep edge they take in its tail.", "The rest of the states lies in shells that aren't named, such as most elements' outer s, or in no orbital, as between the atoms. Most metals' empty p shells aren't projected on, so their neighbours' counts and shares take in part of that weight."], "values": {"filled_shells": {"Ti 3d": {"electrons_per_atom": 3.0, "centre_eV": -2.11, "lower_mark_eV": -5.8, "upper_mark_eV": -0.6}, "C 2p": {"electrons_per_atom": 3.4, "centre_eV": -3.91, "lower_mark_eV": -5.2, "upper_mark_eV": -3.0}, "P 3p": {"electrons_per_atom": 3.9, "centre_eV": -4.62, "lower_mark_eV": -6.1, "upper_mark_eV": -2.8}}, "states_at_the_fermi_level_per_eV_per_atom": 0.42, "mean_states_per_eV_per_atom_in_ranges_from_the_fermi_level": {"−1.5 to 0 eV": 0.73, "−0.3 to 0 eV": 0.33, "0 to 0.3 eV": 0.8, "0 to 1.5 eV": 0.75}, "shares_at_the_fermi_level_percent": {"Ti 3d": 90, "P 3p": 3, "C 2p": 1, "the rest": 6}, "states_at_the_fermi_level_per_eV_per_atom_of_its_element": {"Ti 3d": 0.56, "C 2p": 0.05, "P 3p": 0.053}}, "structure": {"cell": {"a": 6.504, "c": 3.323}, "sites": [["Ti", "3f", 0.4019, 0, 0], ["Ti", "3g", 0.7616, 0, 0.5], ["C", "1a", 0, 0, 0], ["P", "2d", "1/3", "2/3", 0.5]], "relaxed_in": "r²SCAN", "starting_structure": "a calculated one from the Open Quantum Materials Database"}, "ground_state": {"method": "r²SCAN", "program": "our DFT code", "energy_above_hull_meV_per_atom": 75, "magnetic_order": "none"}, "notes_on_the_results": {"notes": ["Within 1.5 eV of the Fermi level the density of states, per eV and atom and averaged over about 0.1 eV, is highest (1.58) at −1.30 eV. It stays above half of that from −1.78 to −0.93 eV, which reaches beyond those 1.5 eV. Within 1.5 eV of the Fermi level it is lowest (0.28) at −0.30 eV."]}, "run_times": {"this_property": ["Our DFT code, r²SCAN single point with density of states (9 atoms, 539 k-points, 2,880-point k-mesh for the density of states): 20 s on 16 vCPUs (Intel Xeon)."]}}